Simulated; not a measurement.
{"formula": "InTaS2", "space_group": "P-6m2", "property": "surface energy and work function", "of": {"face": "(1 0 -1 3)", "terminations": ["Ta, with InS2 at 0.34 Å beneath it as cut", "InS2, with Ta at 0.34 Å beneath it as cut"]}, "method": {"name": "r²SCAN on a slab", "program": "dft", "known_error": "In our r²SCAN tests, work functions were 0.2 eV too low on average and up to 0.7 (37 faces of 16 crystals), and five elements' mean surface energies within 21% of measurement; compounds' are untested."}, "notes": ["The surface stress is rough: in our test on one face of a metal, it went from 0.8 to 1.9 N/m with the mesh and the thickness.", "The cut breaks 7.4 Ta–S (2.46 Å), 4.9 In–In (3.31 Å), 4.9 In–S (2.85 Å) and 4.9 Ta–Ta (3.31 Å) bonds per nm², for the two new faces together.", "The slab's two sides differ, so its energy and stress are their means, and any pair of numbers is in the order of the terminations.", "The slab is bare and stoichiometric. A learned potential (PET-OMat) chose its cut and starting positions, from which r²SCAN relaxed it, with its middle held. A reconstruction may have been missed, and no other thickness was tried.", "The values leave out spin–orbit coupling."], "caution": "Some of these results are doubtful; see the notes after them.", "values": {"mean_surface_energy_J_per_m2": 0.73, "work_function_eV": [4.68, 4.99], "mean_tensile_surface_stress_averaged_over_directions_N_per_m": -0.1, "outer_atoms_move_out_from_slab_middle_A": [{"Ta": -0.08}, {"S": {"least": 0.06, "greatest": 0.98}, "In": -1.68}]}, "structure": {"cell": {"a": 3.31, "c": 8.816}, "sites": [["In", "1a", 0, 0, 0], ["Ta", "1d", "1/3", "2/3", 0.5], ["S", "2g", 0, 0, 0.3235]], "relaxed_in": "r²SCAN", "starting_structure": "a calculated one from the Materials Project", "slab": {"atoms": 28, "thickness_A": 14.4, "surface_cell": {"a": 3.31, "b": 12.43, "gamma": 82.3}}}, "ground_state": {"method": "r²SCAN", "program": "dft", "energy_above_hull_meV_per_atom": 0, "magnetic_order": "none"}, "notes_on_the_results": {"notes": ["Relaxing forms new Ta–S bonds of 2.47 Å in place of severed ones.", "It moves S atoms by up to 2.2 Å, so the values are of a face that has rearranged, and may no longer end as it was cut."]}, "run_times": {"this_property": ["The learned potential PET-OMat, first guess at the structure, which DFT may not use (4 atoms): 10 s on 4 vCPUs (AMD EPYC).", "The learned potential PET-OMat, screening and relaxations of candidate slabs, 3 runs (at most 112 atoms): from 60 s (1 face) to 2.5 min (13 faces) on 16 vCPUs (AMD EPYC), summing to 4.8 min.", "r²SCAN relaxation in a fixed cell, 3 runs (cell with vacuum): from 40 s (16 atoms, 77 k-points, 5 steps) to 2.7 min (56 atoms, 24 k-points, 6 steps) on 16 vCPUs (AMD EPYC), summing to 4.8 min.", "r²SCAN single point, 6 runs: from 19 s (8 atoms, 1,360 k-points) to 2.6 min (56 atoms, 54 k-points, cell with vacuum) on 16 vCPUs (AMD EPYC), summing to 5.8 min.", "Together these used 4.1 vCPU-hours.", "These runs were for 3 cuts of its faces together."]}}